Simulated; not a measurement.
{"formula": "CaLa4Y4", "space_group": "P-1", "property": "orbital make-up of the electronic states", "method": {"name": "r²SCAN, with Löwdin's projections of the states", "program": "our DFT code", "known_error": "In our tests on 61 crystals, our DFT code and VASP agreed within 0.05 eV on a centre and 1 point on a share nine times in ten, but another choice of orbitals often changes a share by 10 to 60% of itself, and typically moves a centre by 0.1 eV, or by 0.3 for an early metal's d and 0.7 for a metal's p."}, "notes": ["Our DFT code projects the states on free atoms' orbitals, made orthogonal by Löwdin's method, and our own script averages over energy, so counts and shares are approximate.", "Densities of states are of both spins, and are converged to about 5%, except beside narrow peaks and in dips. Those at the Fermi level are averaged over about 0.1 eV, so beside a steep edge they take in its tail.", "The rest of the states lies in shells that aren't named, such as most elements' outer s, or in no orbital, as between the atoms. Most metals' empty p shells aren't projected on, so their neighbours' counts and shares take in part of that weight.", "The empty d shell of Ca is projected on for the shares, and not for the counts.", "The d shells of Ca, La and Y are wide enough to take in part of the neighbours' states, so their weight in the filled states and at the Fermi level can be too high.", "The f shell of La is empty in the free atom, so its count is mixed in from other states, and its weight in the filled states and at the Fermi level depends much on the projection."], "caution": "The crystal's structure or ground state is in some doubt; see the notes after the results.", "values": {"states_at_the_fermi_level_per_eV_per_atom": 0.98, "mean_states_per_eV_per_atom_in_ranges_from_the_fermi_level": {"−1.5 to 0 eV": 1.33, "−0.3 to 0 eV": 1.06, "0 to 0.3 eV": 1.05, "0 to 1.5 eV": 1.61}, "shares_at_the_fermi_level_percent": {"Y 4d": 41, "La 5d": 38, "Ca 3d": 5, "La 4f": 4, "the rest": 12}, "states_at_the_fermi_level_per_eV_per_atom_of_its_element": {"Ca 3d": 0.44, "La 5d": 0.84, "La 4f": 0.085, "Y 4d": 0.9}}, "structure": {"cell": {"a": 6.917, "b": 9.382, "c": 10.836, "alpha": 105.4, "beta": 99.7, "gamma": 96.94}, "sites": [["Ca", "2i", 0.0022, 0.2598, 0.2575], ["La", "2i", 0.134, 0.3551, 0.6088], ["La", "2i", 0.2216, 0.9544, 0.3967], ["La", "2i", 0.3341, 0.0693, 0.7464], ["La", "2i", 0.4047, 0.6526, 0.9458], ["Y", "2i", 0.0587, 0.314, 0.9362], ["Y", "2i", 0.2678, 0.0292, 0.0635], ["Y", "2i", 0.3312, 0.5781, 0.2511], ["Y", "2i", 0.4578, 0.6909, 0.5949]], "relaxed_in": "r²SCAN", "starting_structure": "a calculated one from the Alexandria database"}, "ground_state": {"method": "r²SCAN", "program": "our DFT code", "energy_above_hull_meV_per_atom": 55, "magnetic_order": "antiferromagnetic"}, "notes_on_the_results": {"notes": ["The filled shells have no result, since this run didn't finish.", "Within 1.5 eV of the Fermi level the density of states, per eV and atom and averaged over about 0.1 eV, is highest (2.33) at the upper end of that range. Within 1.5 eV of the Fermi level it is lowest (0.98) at the Fermi level.", "The remaining notes are on the crystal's structure and ground state.", "DFT often gives a metal weak moments that the real one lacks, so this one's may not be real."]}, "run_times": {"this_property": ["Our DFT code, r²SCAN single point with density of states, with its SCF unconverged (36 atoms, 4×4×4 k-mesh, 7×7×7 k-mesh for the density of states, spin-polarised): 38 min on 16 vCPUs (AMD EPYC).", "Our DFT code, r²SCAN single point with density of states (36 atoms, 4×4×4 k-mesh, 7×7×7 k-mesh for the density of states, spin-polarised): 44 min on 32 vCPUs (Intel Xeon).", "Together these used 34 vCPU-hours."]}}